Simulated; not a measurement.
{"formula": "Ce2AlTaN5", "space_group": "Cmc2_1", "property": "band gap", "method": {"name": "HSE06, without phonons or spin–orbit coupling", "program": "dft", "known_error": "In our tests HSE06 left no gap in two magnets that are measured to have one of about 1 eV or more."}, "notes": ["The calculation keeps the crystal's symmetry, so it could miss a gap that needs orbitals or charges to order, or atoms to pair.", "The remaining notes are on the crystal's structure and ground state.", "r²SCAN leaves the 4f electron of trivalent Ce at the Fermi level, which can make an insulator a metal. A partly filled 4f shell has several states in r²SCAN, and a calculation can end in one that is up to 0.1 eV per atom above the lowest.", "r²SCAN can give a metal moments that are too large, or that the real one lacks, and can choose the wrong order."], "caution": "The crystal's structure or ground state is in some doubt; see the notes after the results.", "values": {"band_gap_eV": 0.0, "sizes_of_the_largest_moments_within_atomic_spheres_μB": {"Ce": 0.66}}, "structure": {"cell": {"a": 3.255, "b": 13.488, "c": 10.175}, "sites": [["Ce", "4a", 0, 0.1165, 0], ["Ce", "4a", 0, 0.1321, 0.4155], ["Al", "4a", 0, 0.4887, 0.2266], ["Ta", "4a", 0, 0.2164, 0.6992], ["N", "4a", 0, 0.058, 0.6641], ["N", "4a", 0, 0.2843, 0.0586], ["N", "4a", 0, 0.2972, 0.3337], ["N", "4a", 0, 0.3659, 0.6961], ["N", "4a", 0, 0.497, 0.9135]], "relaxed_in": "r²SCAN", "starting_structure": "a calculated one from the Alexandria database"}, "ground_state": {"method": "r²SCAN", "program": "dft", "energy_above_hull_meV_per_atom": 67, "band_gap_eV": 0.0, "band_gap_with_spin_orbit_eV": 0.0, "magnetic_order": "antiferromagnetic", "kind_of_order_is_decided_in_this_method": false}, "notes_on_the_results": {"notes": ["The remaining notes are on the crystal's structure and ground state.", "The magnetic order is undecided, since the lowest states are too close to rank with confidence."]}, "run_times": {"this_property": ["HSE06 single point with band energies, 2 runs (18 atoms, 64 k-points, spin-polarised): 34 min (bands at 3 k-points) and 64 min (bands at 4 k-points) on 16 vCPUs.", "PBEsol+U single point, 2 runs (18 atoms, 12 k-points, spin-polarised): 86 to 98 s each on 4 vCPUs (Intel Xeon).", "PBEsol+U single point (18 atoms, 12 k-points, spin-polarised): 5.9 min on 16 vCPUs (Intel Xeon).", "PBEsol+U search for the lowest filling of the orbitals (18 atoms, 12 k-points, spin-polarised, light settings): 3.1 min on 4 vCPUs (Intel Xeon).", "Together these used 28 vCPU-hours."]}}